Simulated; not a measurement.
{"formula": "Ru4InSb12", "space_group": "Im-3", "property": "Bader charges", "method": {"name": "r²SCAN, with Bader's analysis of the density", "program": "our DFT code", "known_error": "In our tests on over 100 crystals, our DFT code's and VASP's mean charges of an element differed by 0.01 e in the median, and by about 0.3 e at most, in perchlorates, where our DFT code's match a calculation with all the electrons."}, "notes": ["A Bader charge is not an oxidation state: in a salt it's usually smaller, and in an alloy it also counts how the atoms share the space.", "Our own script averages the atoms' charges, and gives any maximum of the density on a bond between two like atoms of a non-metal or metalloid to those atoms.", "Electrons between the atoms, as in an electride, count as an atom's unless the density has a maximum there.", "The values leave out spin–orbit coupling."], "values": {"mean_charges_e": {"Ru": -0.49, "In": 0.53, "Sb": 0.12}, "mean_basin_volumes_Å3": {"Ru": 19.5, "In": 24.9, "Sb": 25.6}}, "structure": {"cell": {"a": 9.362}, "sites": [["Ru", "8c", 0.25, 0.25, 0.25], ["In", "2a", 0, 0, 0], ["Sb", "24g", 0, 0.1573, 0.3408]], "relaxed_in": "r²SCAN", "starting_structure": "a calculated one from the Alexandria database"}, "ground_state": {"method": "r²SCAN", "program": "our DFT code", "energy_above_hull_meV_per_atom": 71, "magnetic_order": "none"}, "run_times": {"this_property": ["Our DFT code, r²SCAN single point with Bader charges (17 atoms, 6×6×6 k-mesh): 1.9 min on 4 vCPUs (Intel Xeon)."]}}